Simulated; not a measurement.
{"formula": "Mg30SnVO32", "space_group": "P4/mmm", "property": "orbital make-up of the electronic states", "method": {"name": "r²SCAN+U (U = 1 eV on V), with Löwdin's projections of the states", "program": "our DFT code", "known_error": "In our tests on eleven compounds of Cr to Ni, VASP's U, which acts on other orbitals than our DFT code's, gave the d states 1 to 9 points more of the valence edge, in one made the lowest empty state another band's, and moved the d states' centre up by up to 0.4 eV and the anion's p down by up to 0.6 in the five where those were compared, while another choice of orbitals often changes a share by 10 to 60% of itself."}, "notes": ["Our DFT code projects the states on free atoms' orbitals, made orthogonal by Löwdin's method, and our own script averages over energy, so counts and shares are approximate.", "A shell's centre is the mean energy of the middle 80% of its filled states, over all its element's atoms, and its marks are the means around their 10% and 90% points. Its count includes its share of the bonds, so a formally empty shell has one too.", "What a shell has below the lowest energy that is counted, as in the 2s bands of N, O and F, is left out, so its count can be short.", "Energies are from the valence-band top, and states are counted down to −12 eV, or −17 for Sn 5s. A shell may have gaps between its marks, so its centre is a mean and needn't be a level. Weight in a distant band can pull a mark far out, and the centre too.", "The U lowers the filled states of the shell that it acts on and raises the empty ones, so these figures depend on its size.", "The shares of the highest filled and the lowest empty state are means over any states that are degenerate with them. Those within 0.3 eV can differ, since a flatter band nearby can outweigh that state.", "These states are calculated without spin–orbit coupling, which would split Sn 5p.", "The remaining notes are on the crystal's structure and ground state.", "In our tests on oxides, the gap in r²SCAN with a U missed measured ones by 0.5 eV on average, and was about as often too wide as too narrow.", "r²SCAN+U can choose the wrong magnetic order, or give one to a crystal that really has none."], "caution": "Some of these results are doubtful; see the notes after them.", "structure": {"cell": {"a": 8.505, "c": 8.501}, "sites": [["Mg", "1a", 0, 0, 0], ["Mg", "1c", 0.5, 0.5, 0], ["Mg", "2e", 0, 0.5, 0.5], ["Mg", "2f", 0, 0.5, 0], ["Mg", "4j", 0.2505, 0.2505, 0], ["Mg", "4k", 0.2539, 0.2539, 0.5], ["Mg", "8s", 0.2544, 0, 0.2456], ["Mg", "8t", 0.25, 0.5, 0.2491], ["Sn", "1b", 0, 0, 0.5], ["V", "1d", 0.5, 0.5, 0.5], ["O", "2g", 0, 0, 0.2293], ["O", "2h", 0.5, 0.5, 0.2453], ["O", "4i", 0, 0.5, 0.246], ["O", "4l", 0.2533, 0, 0], ["O", "4m", 0.2703, 0, 0.5], ["O", "4n", 0.2507, 0.5, 0], ["O", "4o", 0.2484, 0.5, 0.5], ["O", "8r", 0.2499, 0.2499, 0.2504]], "relaxed_in": "r²SCAN+U (U = 1 eV on V)", "starting_structure": "a calculated one from the Materials Project"}, "values": {"filled_shells": {"Sn 5s": {"electrons_per_atom": 1.7, "centre_eV": -4.81, "lower_mark_eV": -9.4, "upper_mark_eV": -0.1}, "Sn 5p": {"electrons_per_atom": 1.1, "centre_eV": -6.78, "lower_mark_eV": -7.5, "upper_mark_eV": -5.1}, "V 3d": {"electrons_per_atom": 3.6, "centre_eV": -1.48, "lower_mark_eV": -6.2, "upper_mark_eV": -0.4}, "O 2p": {"electrons_per_atom": 5.5, "centre_eV": -5.28, "lower_mark_eV": -7.2, "upper_mark_eV": -4.0}}, "shares_within_0.3_eV_of_the_valence_band_top_percent": {"O 2p": 47, "Sn 5s": 39, "V 3d": 3, "the rest": 11}, "shares_within_0.3_eV_of_the_conduction_band_bottom_percent": {"O 2p": 8, "Sn 5s": 5, "Sn 5p": 3, "V 3d": 1, "the rest": 83}, "shares_of_the_highest_filled_state_percent": {"O 2p": 44, "Sn 5s": 35, "V 3d": 14, "the rest": 7}, "shares_of_the_lowest_empty_state_percent": {"Sn 5s": 8, "O 2p": 5, "V 3d": 1, "the rest": 86}, "other_spins_edge_below_the_valence_band_top_eV": 0.1, "other_spins_edge_above_the_conduction_band_bottom_eV": 0.05, "top_and_bottom_have_opposite_spins": false}, "ground_state": {"method": "r²SCAN+U", "program": "our DFT code", "energy_above_hull_meV_per_atom": 76, "magnetic_order": "ferromagnetic", "kind_of_order_is_decided_in_this_method": false}, "notes_on_the_results": {"notes": ["The rest of the states lies in shells that aren't named, such as most elements' outer s, or in no orbital, as between the atoms. At the conduction-band bottom it is so large that the named shells are a poor description. Most metals' empty p shells aren't projected on, so their neighbours' counts and shares take in part of that weight.", "The remaining notes are on the crystal's structure and ground state.", "The magnetic order is undecided, since the lowest states are too close to rank with confidence. The spins lie 8.5 Å or more apart and hardly couple, so they would be paramagnetic at all but the lowest temperatures.", "The gap depends on the order: in r²SCAN+U and on the same k-points, another state, with opposed spins and no net moment, has a gap that is 0.07 eV wider."]}, "run_times": {"this_property": ["Our DFT code, r²SCAN+U single point with density of states (64 atoms, 3×3×3 k-mesh, 7×7×7 k-mesh for the density of states, spin-polarised): 5.1 min on 16 vCPUs (Intel Xeon)."]}}